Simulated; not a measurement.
{"formula": "MgAl2C2", "space_group": "P-3m1", "property": "doping limits", "method": {"name": "r²SCAN supercells of the charged native defects, at one k-point, corrected for their size, and set against HSE06's band edges", "program": "VASP 6.6.1, with our DFT code for the band edges and the permittivity, and pydefect 0.10.1 for the correction", "known_error": "Where two crystals' limits differed by 0.75 eV or more, the one with the lower value had reached the higher measured carrier density in 26 of 26 p-type pairs, mostly against three oxides, and 36 of 47 n-type ones, and in wide gaps the limits can be too hopeful by 0.7 eV or more."}, "notes": ["The limits are from vacancies of Mg, Al and C; interstitial Mg, Al and C; the antisites C on Mg, C on Al, Mg on C, Al on Mg, Mg on Al and Al on C. Net charges are in brackets, with any spin. With its electrons paired, each is taken at its usual charges, or, if it has none, at growing charges of both signs, up to one that is too great for it, and beyond 4 only as far as its ions' full charges lead. Unpaired electrons are tried where one of those states has a level for them. A listed state needn't be the defect's stable one anywhere in the gap, and at a high charge may include carriers that the host traps beside it. The supercell has 90 atoms, and its images lie 10.1 Å apart. There, at one mean-value k-point, away from Γ, VASP relaxed 81 defect structures with PBEsol, and then, with r²SCAN, each defect's best at each charge that it held. A relaxation stops, often at its first step in the second functional, once it is predicted to gain under 4 meV more in the first or 8 meV in the second, and that gain is counted. One that runs out of steps may have up to 50 meV left. The size correction (after Kumagai and Oba) uses a static permittivity of 15 to 30 by axis.", "A limit is the Fermi level at which the first of these native defects costs nothing, and says nothing of whether a dopant dissolves or is shallow.", "The remaining notes are on the crystal's structure and ground state.", "The gap in r²SCAN is typically 20 to 30% too narrow, by our tests."], "values": {"host_band_gap_eV": 2.49, "p_type_limit_above_valence_band_eV": -0.01, "n_type_limit_below_conduction_band_eV": 0.23, "growth_for_these_limits": "the best for each doping"}, "structure": {"cell": {"a": 3.373, "c": 5.785}, "sites": [["Mg", "1a", 0, 0, 0], ["Al", "2d", "1/3", "2/3", 0.3506], ["C", "2d", "1/3", "2/3", 0.7296]], "relaxed_in": "r²SCAN", "starting_structure": "a measured one from the Crystallography Open Database"}, "ground_state": {"method": "r²SCAN", "program": "our DFT code", "energy_above_hull_meV_per_atom": 0, "magnetic_order": "none"}, "notes_on_the_results": {"notes": ["Aligned by the mean electrostatic potential, HSE06's valence-band top lies 0.42 eV below r²SCAN's, and its conduction-band bottom 0.04 eV below r²SCAN's, whose gap is 2.12 eV with the supercell's settings. The chemical potentials are bounded by the crystal's competing phases, calculated in our DFT code with r²SCAN at 0 K. Any lower form of its own formula is ignored.", "p-type limit: −0.01 eV, counted from the valence-band top into the gap, and so inside the band. Only with the Fermi level there would the C vacancy (2+) cost nothing. In a gap this wide, the error in that edge leaves it open whether p-type doping is hindered. This is in the growth that favours p-type doping most, with chemical potentials, counted from the elements at 0 K, of 0.00 eV for Mg, −0.47 eV for Al and 0.00 eV for C, in equilibrium with elemental C and elemental Mg.", "In that growth, with the Fermi level at the valence-band top, the formation energies, in the order in which the donors would pin it, are 0.03 eV for the C vacancy (2+), 0.48 eV for Al on Mg (+), 2.13 eV for interstitial Al (3+), 2.89 eV for Mg on C (4+), 3.27 eV for interstitial C (4+), 2.11 eV for interstitial C (2+), 3.57 eV for interstitial C (3+, spin 1/2), 2.48 eV for interstitial Mg (2+), 3.73 eV for Mg on C (3+, spin 1/2), 1.73 eV for the C vacancy (+, spin 1/2), 4.72 eV for C on Mg (2+), 5.00 eV for Mg on C (2+, spin 1), 2.70 eV for C on Al (+), 2.82 eV for interstitial C (+, spin 1/2), 5.72 eV for C on Mg (+, spin 1/2) and 6.50 eV for Mg on C (+, spin 3/2). Where a defect costs more at a greater charge, by these energies it never takes that charge with the Fermi level in the gap. Around the C vacancy (2+), its 4 nearest Al (at first 2.00 to 2.19 Å away) move about 0.1 Å outwards.", "n-type limit: 0.23 eV, counted from the conduction-band bottom into the gap. With the Fermi level there, the Mg vacancy (2−) costs nothing. The mean of this limit and that from DD-RSH-CAM's edge is too near zero to tell whether n-type doping is hindered. This is in the growth that favours n-type doping most, with chemical potentials, counted from the elements at 0 K, of 0.00 eV for Mg, −0.12 eV for Al and −0.35 eV for C, in equilibrium with elemental Mg and solid Al₄C₃ from the Materials Project.", "In that growth, with the Fermi level at the conduction-band bottom, the formation energies, in the order in which the acceptors would pin it, are −0.47 eV for the Mg vacancy (2−), −0.51 eV for the Al vacancy (3−), 0.03 eV for Mg on Al (−), 0.91 eV for the Al vacancy (2−, spin 1/2), 3.08 eV for C on Mg (4−), 2.77 eV for C on Mg (3−, spin 1/2), 4.12 eV for the C vacancy (4−), 3.31 eV for the C vacancy (3−, spin 1/2), 2.72 eV for interstitial C (2−), 5.55 eV for interstitial C (4−), 2.84 eV for the C vacancy (2−), 3.20 eV for C on Mg (2−, spin 1), 5.72 eV for interstitial C (3−, spin 1/2), 2.99 eV for the C vacancy (−, spin 1/2), 3.30 eV for interstitial C (−, spin 1/2), 7.73 eV for Mg on C (2−), 4.13 eV for C on Mg (−, spin 1/2), 4.66 eV for Al on C (−) and 7.66 eV for Mg on C (−, spin 1/2). Where a defect costs more at a greater charge, by these energies it never takes that charge with the Fermi level in the gap. Around the Mg vacancy (2−), its 6 nearest C (at first 2.50 Å away) move about 0.1 Å outwards, and its 6 nearest Al (at first 2.81 Å away) move about 0.15 Å inwards.", "HSE06 often falls short in a gap this wide. DD-RSH-CAM, a hybrid whose exact exchange follows the crystal's screening in r²SCAN, puts the band edges 2.6 eV apart, by our DFT code and without spin–orbit coupling. With its edges in place of HSE06's, the same defects would give a p-type limit of 0.02 eV and an n-type limit of 0.34 eV. In our tests on four oxides and nitrides, published n-type limits lay within about 0.2 eV of DD-RSH-CAM's, and three p-type ones between the two hybrids'.", "The C vacancy (4+), the C vacancy (3+), C on Mg (4+), C on Mg (3+), Mg on C (6+) and Mg on C (5+) are left out, since each doesn't hold that charge here, and takes electrons from the valence band or from distant atoms. C on Mg (6−), C on Mg (5−), Mg on C (4−) and Mg on C (3−) are left out, since each doesn't hold that charge here, and gives electrons to the conduction band or to distant atoms. Whether a defect holds a charge was tested only in PBEsol or r²SCAN, so a state that is left out might be held with the Fermi level between r²SCAN's band edge and HSE06's. The p-type limit lies beyond r²SCAN's own band edge, so such a state could pin the Fermi level sooner."]}, "run_times": {"this_property": ["Our DFT code, r²SCAN single point (5 atoms, 196 k-points): 5 s on 4 vCPUs (AMD EPYC).", "Our DFT code, HSE06 single point with band energies (5 atoms, 196 k-points, bands at 3 k-points): 16 s on 16 vCPUs (AMD EPYC).", "Our DFT code, r²SCAN single point with band energies (5 atoms, 375 k-points, bands at 4 k-points): 3 s on 4 vCPUs (Intel Xeon 6975P-C).", "Our DFT code, r²SCAN DFPT Γ-point phonons, permittivity and Born charges with their ground state (5 atoms, 196 k-points, further k-points of its own for the field's response): 10 s on 4 vCPUs (AMD EPYC 9R45).", "pydefect, finite-size charge corrections, 119 runs: 2 to 4 s each on 4 vCPUs, summing to 5.0 min.", "Our DFT code, r²SCAN DFPT permittivity and Born charges with their ground state (5 atoms, 196 k-points, further k-points of its own for the field's response): 12 s on 4 vCPUs (AMD EPYC).", "Our DFT code, RPA@r²SCAN dielectric matrix at one q-point with its ground state (5 atoms, 9 k-points, 512 empty bands, 150 eV screening cutoff): 4 s on 4 vCPUs (AMD EPYC).", "Our DFT code, DD-RSH-CAM single point (5 atoms, 196 k-points): 5 s on 16 vCPUs (AMD EPYC).", "Our DFT code, DD-RSH-CAM's screened stand-in single point with band energies (5 atoms, 196 k-points, bands at 3 k-points): 17 s on 16 vCPUs (AMD EPYC).", "Its runs, timed or not, include those on the perfect crystal, and any on an element, but not those behind its hull of competing phases."]}}